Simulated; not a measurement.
{"formula": "CaNi2Ga2", "space_group": "I4/mmm", "property": "magnetic ordering temperature, exchange couplings and magnons", "method": {"name": "r²SCAN linear response, with a classical Monte Carlo", "program": "The DFT code and UppASD 6.0.2"}, "notes": ["The spins are turned slightly, with all the electrons free to relax, and the energy is mapped on E = −Σ J e·e over pairs of unit vectors, so a positive J favours parallel spins.", "The Curie–Weiss temperature is much rougher than an ordering temperature, and can have the wrong sign where couplings compete.", "A coupling's neighbours are the number of such pairs that an atom of its first site has, on average."], "caution": "Some of these results are doubtful; see the notes after them.", "structure": {"cell": {"a": 3.997, "c": 10.356}, "sites": [["Ca", "2a", 0, 0, 0], ["Ni", "4d", 0, 0.5, 0.25], ["Ga", "4e", 0, 0, 0.3709]], "relaxed_in": "r²SCAN", "starting_structure": "a calculated one from the Alexandria database"}, "values": {"neel_temperature_K": 65, "mean_field_temperature_K": 79, "curie_weiss_temperature_K": 74, "model_keeps_the_order": true, "magnon_bandwidth_meV": 310, "fastest_magnon_speed_km_per_s": null, "mean_spins_with_what_they_induce_μB": {"Ni": 0.17}, "chief_couplings": [{"pair": "Ni–Ni", "distance_Å": 2.83, "neighbours": 4, "spins": "parallel", "J_meV": 1.67}, {"pair": "Ni–Ni", "distance_Å": 4.0, "neighbours": 4, "spins": "parallel", "J_meV": -0.01}, {"pair": "Ni–Ni", "distance_Å": 5.65, "neighbours": 4, "spins": "parallel", "J_meV": 1.67}, {"pair": "Ni–Ni", "distance_Å": 6.32, "neighbours": 8, "spins": "parallel", "J_meV": 0.1}, {"pair": "Ni–Ni", "distance_Å": 8.17, "neighbours": 16, "spins": "opposed", "J_meV": -0.03}, {"pair": "Ni–Ni", "distance_Å": 8.48, "neighbours": 4, "spins": "parallel", "J_meV": 0.97}, {"pair": "Ni–Ni", "distance_Å": 11.31, "neighbours": 4, "spins": "parallel", "J_meV": 0.52}, {"pair": "Ni–Ni", "distance_Å": 14.13, "neighbours": 4, "spins": "parallel", "J_meV": 0.23}, {"pair": "Ni–Ni", "distance_Å": 14.13, "neighbours": 8, "spins": "parallel", "J_meV": -0.02}]}, "ground_state": {"method": "r²SCAN", "program": "dft", "energy_above_hull_meV_per_atom": 52, "magnetic_order": "antiferromagnetic", "kind_of_order_is_decided_in_this_method": false}, "notes_on_the_results": {"notes": ["No d or f shell in it has a moment of over 0.25 μB, so the model takes the atoms with the largest moments for its spins. Such moments needn't act as rigid spins, so its temperatures may be far off.", "In this calculation it is a metal.", "All of one atom's couplings add up to: Ni +20.3 meV. In such a sum each counts as positive where it favours this order. The model fades them out between 12 and 24 Å, and each sum is of the faded ones, though the chief couplings are given whole. In the model, parallel spins lie 0.53 meV per spin above this order, with the structure held.", "In the model this order is stable against every small turn, so no spiral, canting or other order lies lower. But the DFT code, with all the couplings that its k-mesh gives and none faded out, warned that the order is unstable. So it is doubtful that the order holds, though the model keeps it.", "In one direction its order has next to no stiffness, since its layers or chains are hardly coupled or since couplings cancel, and a lone layer or chain of such spins never quite orders. So the Monte Carlo's figure is only an estimate: the temperature at which the order spreads across the finite sample that was simulated, or across one of its layers. Whether and where the real crystal orders would depend on its anisotropy and on quantum fluctuations, which are left out.", "The magnons are from linear spin-wave theory without anisotropy. The long waves' speed in the slowest direction couldn't be settled. The higher magnons would be broadened by the electrons' spin flips. The model holds these small moments at a fixed size, so its magnons may be far off.", "The response is on a k-mesh of 845 points, with a smearing of 0.1 eV.", "Moments this small change their size as they turn, which the model leaves out, so the temperatures may be wrong by a factor of two or more.", "A metal's distant couplings converge slowly. In our test on 142 metals of up to 16 atoms, by the force theorem, a k-mesh 1.5 times as fine, with the couplings faded out by 36 Å, changed the mean-field temperature by a median 1%. It changed those stiffnesses and magnon speeds that we would give as values by a median 3%, and one in ten by over 14%, and it reversed the order's stability against small turns in 9 of the metals.", "With all its spins parallel, the crystal lies 1.1 meV per spin above this order in r²SCAN, which is far more than in the model. The long magnons' speed rests on that energy, so the model's, 29 km/s, isn't given as a value.", "The remaining notes are on the crystal's structure and ground state.", "The magnetic order is undecided, since the lowest states are too close to rank with confidence. DFT often gives a metal weak moments that the real one lacks, so this one's may not be real."]}, "run_times": {"this_property": ["r²SCAN single point (10 atoms, 100 k-points, spin-polarised, light settings): 15 s on 4 vCPUs (Intel Xeon).", "r²SCAN single point with exchange couplings (10 atoms, 845 k-points, spin-polarised): 7.4 min on 16 vCPUs (Intel Xeon).", "UppASD, classical Heisenberg Monte Carlo temperature scan with the model's ground state and spin waves (4 spins and 2,864 couplings per cell, supercells of some thousands of spins): 8.4 min on 4 vCPUs (AMD EPYC).", "Together these used 2.5 vCPU-hours."]}}